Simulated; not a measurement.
{"material": "amorphous Hf₅₃La₂₆Al₁₄Lu₇ oxide", "family": "amorphous high-κ oxides", "design": {"base": "Hf", "second": "Lu", "second_percent": 7, "third": "Al", "third_percent": 14, "fourth": "La", "fourth_percent": 26, "nitrogen": 0}, "nominal_atomic_percent": {"Al": 5.06, "Hf": 19.17, "La": 9.4, "Lu": 2.53, "O": 63.83}, "method": "One cell of this glass, which learned potentials quenched from the melt and DFT then relaxed. One cell's values scatter about the glass's. Springs kept the hot anions from pairing. So fast a quench leaves more disorder than a real glass has, and the composition may really crystallise or unmix. VASP then calculated the cells in r²SCAN+rVV10 at one k-point, without spin. A cell counts as relaxed if no force is over 0.15 eV/Å. A learned potential proposes how the ions follow a strain or a field, and directions in which it slides are pinned. That can leave one cell's modulus a fifth too high. The moduli are Voigt's averages, an upper bound. Neighbours are counted within 1.32 times the cation's usual distance to its three nearest anions, and their means are over the cations. The mean bond length averages each kind of bond's median. The formation energy is from the elements' crystals and molecules, whose runs had their own cutoff and k-meshes, with no correction. The electrons' responses are plain r²SCAN's. The spectrum is of independent electrons on a finer mesh, with the empty bands raised by HSE06's shift. Tauc's line is fitted where α is 30,000 to 200,000 per cm, and no gap is given where it ends well below the cells' lowest transitions. The index is at 633 nm, from ε∞ in a finite field, with that spectrum's dispersion.", "check_against_measurements": {"summary": "Against measurements on dense films and bulk glasses of oxides and oxynitrides, this method's mean error, and its root-mean-square error in a change, were: density 1% low and 5% (45 cases); Young's modulus 18% low and 21% (29 cases); index 1% high and 3% (34 cases); dielectric constant κ 3% low and 37% (76 cases); Tauc gap 13% low and 23% (31 cases, and 1 with no value). Over amorphous materials of all sorts, they were 1% high and 2% for 50 bond lengths, and 1% high and 13% for 53 coordination numbers. No formation energy or thermal conductivity was compared.", "properties": {"density": {"bar": "met", "least_change_taken_as_resolved": "12%"}, "Young's modulus": {"bar": "missed, with an error in a change of 21% (23% among films), against a bar of 11% and 64% for predicting no change", "least_change_taken_as_resolved": "26%"}, "refractive index": {"bar": "missed, with an error in a change of 4.1% among films, against a bar of 3.5% and 19% for predicting no change", "least_change_taken_as_resolved": "7%"}, "dielectric constant κ": {"bar": "missed, with an error in a change of 37% (45% among films), against a bar of 15% and 90% for predicting no change", "least_change_taken_as_resolved": "57%"}, "Tauc gap": {"bar": "missed, with an error in a change of 23%, against a bar of 9% and 39% for predicting no change", "least_change_taken_as_resolved": "26%"}, "mean bond length": {"bar": "missed, with an error in a change of 2.7% among films, against a bar of 2% and 22% for predicting no change", "least_change_taken_as_resolved": "4%"}, "mean coordination number": {"bar": "missed, with an error in a change of 13% (15% among films), against a bar of 10% and 69% for predicting no change", "least_change_taken_as_resolved": "17%"}}}, "atoms_in_the_cell": {"Al": 5, "Hf": 19, "La": 10, "Lu": 3, "O": 65}, "density_g_per_cm3": 7.822, "youngs_modulus_gpa": 109.564, "mean_coordination": 6.081, "mean_bond_length_angstrom": 2.198, "formation_energy_ev_per_atom": -3.68, "bulk_modulus_gpa": 115.856, "shear_modulus_gpa": 40.809, "failures": [], "structure_from_the_learned_potential": {"cubic_cell_side_angstrom": 11.155, "positions_angstrom": {"Al": [[1.65, 0.768, 2.092], [2.208, 2.651, 6.622], [8.61, 2.919, 7.153], [2.193, 9.476, 0.537], [1.414, 3.711, 0.714]], "Hf": [[2.31, 5.581, 5.857], [7.471, 2.69, 1.342], [7.332, 0.002, 4.133], [4.683, 3.659, 0.43], [4.83, 0.127, 6.455], [9.117, 2.83, 3.851], [4.289, 10.086, 3.231], [8.841, 8.739, 10.329], [1.011, 3.972, 3.507], [0.036, 0.537, 4.921], [0.104, 0.284, 8.067], [7.214, 3.938, 9.541], [5.755, 10.807, 0.268], [3.65, 5.541, 9.104], [10.309, 6.611, 4.565], [1.794, 9.178, 5.479], [2.451, 1.233, 9.866], [5.936, 6.957, 10.997], [10.688, 9.163, 2.503]], "La": [[7.753, 11.069, 8.237], [10.041, 0.75, 0.196], [7.401, 8.099, 2.852], [9.565, 5.6, 0.999], [3.131, 6.86, 2.402], [0.178, 3.874, 8.756], [4.863, 7.575, 6.088], [8.254, 6.544, 7.387], [6.33, 5.104, 4.035], [0.652, 7.787, 8.659]], "Lu": [[3.95, 9.443, 9.063], [5.332, 3.622, 6.961], [4.174, 2.302, 3.88]], "O": [[3.966, 0.016, 10.499], [5.547, 8.888, 10.613], [7.071, 5.96, 9.53], [5.102, 3.91, 9.326], [3.895, 1.905, 6.403], [6.87, 11.121, 6.111], [3.191, 8.595, 4.123], [9.142, 0.892, 4.781], [1.194, 2.475, 1.965], [5.75, 1.803, 0.534], [5.421, 10.973, 8.327], [2.52, 3.425, 4.775], [8.292, 6.77, 4.775], [4.673, 3.779, 2.377], [1.144, 4.181, 6.673], [11.107, 4.201, 11.088], [8.518, 3.619, 5.577], [0.394, 1.597, 9.727], [9.819, 7.286, 2.549], [11.093, 2.427, 4.26], [6.292, 5.63, 6.465], [9.842, 9.625, 0.746], [1.524, 0.027, 0.472], [1.205, 5.933, 4.224], [0.192, 8.462, 4.386], [5.858, 9.035, 4.404], [3.319, 0.69, 2.57], [2.005, 10.986, 4.748], [9.576, 1.538, 7.697], [5.112, 0.415, 4.412], [7.243, 1.777, 3.203], [2.007, 10.899, 8.584], [2.245, 8.656, 10.146], [4.186, 5.679, 11.111], [3.698, 9.298, 1.474], [3.704, 9.636, 6.7], [10.489, 6.651, 6.576], [8.934, 4.296, 8.292], [3.734, 4.992, 7.166], [2.441, 2.654, 8.43], [7.014, 2.599, 7.89], [9.379, 2.138, 1.846], [5.672, 3.289, 4.96], [1.777, 4.968, 1.856], [3.976, 6.031, 4.602], [7.825, 7.497, 0.487], [7.977, 4.256, 2.563], [0.12, 10.136, 6.481], [1.69, 5.744, 9.138], [2.205, 7.44, 6.638], [10.135, 10.2, 9.237], [2.802, 3.02, 11.041], [6.131, 10.402, 2.198], [8.339, 2.631, 10.623], [4.482, 7.271, 8.711], [8.731, 9.853, 3.398], [0.858, 1.503, 6.54], [10.269, 4.723, 3.489], [5.562, 6.89, 1.88], [7.632, 10.748, 10.677], [10.061, 7.175, 10.028], [7.961, 8.669, 8.511], [6.626, 4.374, 0.367], [0.223, 11.13, 2.853], [1.204, 8.497, 1.634]]}}, "structure_relaxed_by_dft": {"cubic_cell_side_angstrom": 11.122, "positions_angstrom": {"Al": [[1.655, 0.777, 2.082], [2.189, 2.643, 6.571], [8.572, 2.929, 7.105], [2.226, 9.471, 0.542], [1.393, 3.713, 0.681]], "Hf": [[2.292, 5.565, 5.827], [7.454, 2.651, 1.337], [7.32, 11.12, 4.132], [4.666, 3.634, 0.441], [4.824, 0.125, 6.422], [9.107, 2.813, 3.833], [4.265, 10.059, 3.257], [8.762, 8.761, 10.29], [1.0, 3.959, 3.475], [0.029, 0.509, 4.887], [0.098, 0.283, 8.026], [7.193, 3.915, 9.511], [5.672, 10.727, 0.337], [3.61, 5.512, 9.09], [10.282, 6.586, 4.552], [1.807, 9.139, 5.461], [2.446, 1.238, 9.819], [5.917, 6.931, 10.978], [10.684, 9.122, 2.49]], "La": [[7.698, 0.003, 8.268], [10.044, 0.738, 0.21], [7.389, 8.085, 2.868], [9.515, 5.617, 0.932], [3.16, 6.793, 2.394], [0.142, 3.845, 8.699], [4.857, 7.514, 6.12], [8.26, 6.567, 7.399], [6.367, 5.074, 4.074], [0.645, 7.781, 8.646]], "Lu": [[3.93, 9.429, 9.011], [5.294, 3.586, 6.973], [4.171, 2.314, 3.857]], "O": [[3.938, 0.023, 10.471], [5.524, 8.847, 10.565], [7.063, 5.939, 9.537], [5.085, 3.886, 9.31], [3.862, 1.889, 6.347], [6.867, 11.074, 6.116], [3.176, 8.543, 4.09], [9.119, 0.892, 4.773], [1.181, 2.472, 1.925], [5.7, 1.78, 0.582], [5.369, 11.003, 8.309], [2.508, 3.43, 4.755], [8.268, 6.768, 4.781], [4.617, 3.834, 2.378], [1.113, 4.164, 6.627], [11.034, 4.187, 11.038], [8.481, 3.636, 5.538], [0.398, 1.594, 9.679], [9.797, 7.252, 2.538], [11.087, 2.392, 4.224], [6.29, 5.578, 6.523], [9.872, 9.564, 0.709], [1.529, 0.039, 0.462], [1.205, 5.924, 4.186], [0.182, 8.44, 4.382], [5.83, 9.001, 4.446], [3.328, 0.706, 2.543], [2.035, 10.941, 4.695], [9.562, 1.565, 7.654], [5.123, 0.42, 4.393], [7.217, 1.771, 3.197], [2.002, 10.859, 8.548], [2.24, 8.638, 10.131], [4.179, 5.665, 11.087], [3.776, 9.357, 1.43], [3.699, 9.605, 6.676], [10.484, 6.615, 6.567], [8.889, 4.292, 8.263], [3.698, 4.978, 7.153], [2.442, 2.66, 8.378], [6.997, 2.57, 7.866], [9.356, 2.1, 1.853], [5.69, 3.252, 4.963], [1.744, 4.97, 1.819], [3.975, 5.991, 4.603], [7.798, 7.499, 0.501], [7.97, 4.228, 2.537], [0.138, 10.079, 6.461], [1.655, 5.719, 9.13], [2.195, 7.423, 6.617], [10.055, 10.2, 9.196], [2.786, 3.036, 10.976], [6.149, 10.354, 2.254], [8.293, 2.555, 10.564], [4.439, 7.243, 8.674], [8.75, 9.831, 3.379], [0.865, 1.473, 6.497], [10.235, 4.696, 3.509], [5.561, 6.871, 1.894], [7.569, 10.677, 10.708], [9.95, 7.159, 9.911], [7.876, 8.693, 8.469], [6.616, 4.332, 0.368], [0.231, 11.091, 2.827], [1.278, 8.488, 1.669]]}}, "run_times": ["melt and quench on the learned potential PET-MAD-S 1.6 (with VASP's single points, to correct its pressure), 6 runs (97 to 102 atoms): 5,706 to 13,636 s each on 4 vCPUs (AMD EPYC).", "r²SCAN+rVV10 relaxation in VASP, 6 runs (97 to 102 atoms): 1,347 to 7,516 s each on 16 vCPUs (AMD EPYC, Intel Xeon).", "r²SCAN response to a field in VASP, 4 runs (97 to 102 atoms): 2,618 to 8,633 s each on 16 vCPUs (AMD EPYC).", "r²SCAN+rVV10 force constants in VASP, 4 runs (97 to 102 atoms): 905 to 1,651 s each on 16 vCPUs (AMD EPYC, Intel Xeon).", "r²SCAN+rVV10 elastic constants in VASP, 6 runs (97 to 102 atoms): 2,325 to 12,200 s each on 16 vCPUs (AMD EPYC, Intel Xeon).", "HSE06 levels in VASP, 4 runs (97 to 102 atoms): 345 to 532 s each on 16 vCPUs (AMD EPYC, Intel Xeon).", "r²SCAN optical spectrum in VASP, 4 runs (97 to 102 atoms): 825 to 1,436 s each on 16 vCPUs (AMD EPYC, Intel Xeon)."]}